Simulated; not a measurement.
{"property": "capture of carriers at a defect's level", "host": "monoclinic ZrO₂", "formula": "ZrO2", "space_group": "P2_1/c", "defect": "Au on a site of Zr", "symbol": "Au_Zr", "level": "(+1/0)", "series": ["Capture at the levels of Au_Zr in monoclinic ZrO₂", "Capture at the (+1/0) level of Au_Zr in monoclinic ZrO₂, alone and with a neighbouring defect", "Capture at the (+1/0) level of defects on a site of Zr in monoclinic ZrO₂", "Capture at the (+1/0) level of Au on a cation's site, in several hosts"], "method": "Every value is calculated by DFT, and not measured, in our plane-wave PAW DFT code. Each is under its method's name: the screened hybrid HSE06; DD-r²SCAN, which is r²SCAN with a share of 1/ε∞ = 0.206 of unscreened exact exchange; the middle-range hybrid HISS; or plain r²SCAN, whose gap is too narrow. The cell has 144 sites, on r²SCAN's lattice, with one mean-value k-point and smooth cutoffs centred on 510 eV (HSE06 and HISS) and 540 eV (DD-r²SCAN and r²SCAN). Each charge's start came from a search of many sites, shapes and spins in r²SCAN and HSE06. HSE06 relaxed those starts. To find two states that a downhill path joins, one charge's structure is then given the other charge and relaxed. Each method relaxed both states at those spins, and followed each along the line through the minima, with closed shells kept unpolarised. Lower electronic states were searched for at both minima's structures, and not at the other points. The points take a looser SCF tolerance than the default, which moved a test's energy by under 0.2 meV. Where the carrier leaves its orbital on the defect, the difference of the two curves is extended as a straight line. Levels have Kumagai and Oba's correction (Phys. Rev. B 89, 195205), and count from that method's own band edges. The ions beyond the cell are added, as a second vibration that a point charge displaces, to the relaxation energies, Huang–Rhys factors, light, barriers and cross-sections. Cross-sections follow Alkauskas, Yan and Van de Walle (Phys. Rev. B 90, 075202), on each method's anharmonic curves. All take HSE06's electron–phonon coupling with the bands within 26 meV of the edge, uncorrected for the cell's charge, and a point charge's Sommerfeld factor at HSE06's harmonic mean mass. That analysis is by our own code. There is no spin–orbit coupling, dispersion term, vibrational entropy or narrowing of the gap by vibrations.", "lab_check": {"result": "This kind missed most of the marks that were set before it was compared with measurements. Only its levels passed. The figures are HSE06's, mostly for Si, Ge and GaN, and no gate oxide or silicon nitride was checked.", "levels": "Passed in HSE06 and DD-r²SCAN, and missed in the other two. 55 of 57 were found, and missed by 0.13 eV on average (10% of the gap), and by up to 0.67. DD-r²SCAN's missed by 0.13, HISS's by 0.18 and r²SCAN's by 0.28. Differences within a host missed by 0.14 eV, which is 90% of their mean size, though those over 0.2 eV had the right sign in 93% of pairs. The only three in oxides (Ga₂O₃ and ZnO) were all about 0.4 eV too shallow (34 to 71% of their depth). HSE06's gaps of GaN and AlN are 8% too narrow, and the other hybrids' 5 to 16% too wide. Oxides' gaps may be further off.", "relaxation_energies": "Missed. 20 were too large by 0.17 eV on average (53% of the measured mean), as an offset and not a factor, and the other hybrids' were larger still. In GaN about 0.07 eV of that comes from how the measured ones are defined. Changes within a host were good to 28%, and those over 0.1 eV had the right sign in 96% of pairs. Ten phonon energies were 37% too low, largely as they leave out the ions beyond the cell.", "light": "Missed. All 16 energies were too low, by 0.45 eV on average (17%; DD-r²SCAN's missed by 12% and HISS's by 11%) and by up to 1.3 in ZnO, though changes over 0.2 eV within a host all had the right sign. Ten widths in GaN were within 11% on average, but their order was unreliable.", "cross_sections": "Missed badly. 30 of 44 got a value. The 16 that release under three times their relaxation energy were off by a median factor of 10, and by up to 10⁵. The other 14 were off by a median factor of about 6,000, and by up to 10¹⁰ or more, nearly all too low, as were all 7 at attractive centres.", "barriers": "Missed. The cross-sections' own had a value for only 11, which missed by 0.02 eV on average, or as much as their size. Of the 16 classical barriers on the curves, 8 were under 0.1 eV, and the rest were 0.12 to 2.3 eV. So a high barrier or a small cross-section here doesn't show that the real capture is slow."}, "known_error": "A random sample, of 69 levels of 25 defects, was repeated in HSE06 in a cell about twice as large, at one k-point. In gaps over 2 eV the levels moved by 0.3% of the gap on average, the relaxation energies by 1.5% of their mean and the barriers by 5% of theirs. In narrower gaps those were 1.3%, 7% and 27%, the last mostly in a few cases. Cross-sections typically moved under twofold, but at worst by over 10⁵ (in Ge). By the later, fuller set of those repeats, about one in nine distances between the minima, and one in seven Huang–Rhys factors, moved by 10% or more. Searching 26 crossings in all coordinates changed their barriers by about 20% of their mean, and lowered 5 by over 0.1 eV. In a small cell, VASP's HSE06 repeated 172 sums of the two relaxation energies to 0.3% of their mean in the wider gaps, and to 0.5% in the narrower. In one more it ended in another electronic state, and was 55% higher. A barrier that rests on an extended curve is rough. Searching 47 defects again, with three times the random moves, found a state that was over 0.1 eV lower at 5 of their 154 stable charges (3%), all in oxides.", "definitions": "Q is the mass-weighted distance along the straight line from the higher charge's minimum (x = 0) to the lower's (x = 1). A charge's relaxation energy is its energy at the other's structure above its own minimum. Its phonon energy is from the cell's curvature along Q about that minimum, and its Huang–Rhys factor counts the phonons in its relaxation. A barrier on the curves is the least classical energy at which the two states meet, with the carrier at its band's edge. Tunnelling or a crossing off the line can make a real activation energy far lower, and a repulsive centre's field adds to it. Marcus's is (released − λ)²/4λ, for the mean relaxation energy λ, where the two are within twofold. A capture is inverted if it releases more than the final charge's relaxation energy. Light's energies are vertical ones, between the level and that band's edge. They're given where they lie in the gap and both charges keep the carrier on the defect, and don't show that it glows. A width is at half height, for a Gaussian. It takes one vibration along the line for all those in the cell, and so is narrower than they would give wherever soft and stiff ones both take part. A cross-section is for direct capture by many phonons alone, into one final structure, and is the coefficient over √(3kT/m), with the density-of-states mass. It leaves out capture through excited or hydrogen-like states, other vibrations, Auger capture and light, so a real one can be far larger. The carrier is taken to be in its band, though many oxides trap holes by themselves. A host's atom between the sites, with an empty site beside it, has sometimes just swung aside by about 1 Å, with its bonds whole. A small v is a vacancy.", "notes_with_values_in_HSE06_unless_they_name_another_method": ["In this host HSE06 traps a hole with no defect, about 0.18 eV from its band's edge. So a defect binds one only by as much as its level is deeper than that.", "Some of these results are doubtful; see the notes after them."], "band_gap_eV": {"HSE06": 5.29, "DD-r²SCAN": 6.01, "HISS": 6.14, "r²SCAN": 4.15}, "level_above_valence_band_eV": {"HSE06": 1.71, "DD-r²SCAN": 1.82, "HISS": 2.17, "r²SCAN": 0.71}, "distance_between_the_minima_u½Å": {"HSE06": 3.85, "DD-r²SCAN": 4.1, "HISS": 4.24, "r²SCAN": 3.75}, "longest_move_of_an_atom_Å": {"HSE06": 0.65, "DD-r²SCAN": 0.7, "HISS": 0.72, "r²SCAN": 0.65}, "part_of_each_relaxation_energy_from_ions_beyond_the_cell_eV": 0.27, "states": [{"charge": 1, "net_spin_μB": 0, "structure_in_HSE06": "One Au lies 0.74 Å from a 7-fold site of Zr, with 4 O at 1.94 to 2.01 Å. Of the host's other atoms, these have drawn together: O–O from 2.80 to 1.44 Å.", "relaxation_is_a_rough_one_from_an_extended_curve_in": "HSE06, DD-r²SCAN and HISS", "relaxation_energy_eV": {"HSE06": 3.4, "DD-r²SCAN": 3.5, "HISS": 4.35, "r²SCAN": 1.53}, "phonon_energy_meV": {"HSE06": 88, "DD-r²SCAN": 87, "HISS": 95, "r²SCAN": 80}, "Huang_Rhys_factor": {"HSE06": 39.0, "DD-r²SCAN": 40.0, "HISS": 46.0, "r²SCAN": 19.0}}, {"charge": 0, "net_spin_μB": 1, "structure_in_HSE06": "One Au lies 0.76 Å from a 7-fold site of Zr, with 4 O at 1.94 to 2.01 Å.", "relaxation_energy_eV": {"HSE06": 2.63, "DD-r²SCAN": 2.86, "HISS": 2.89, "r²SCAN": 2.75}, "phonon_energy_meV": {"HSE06": 30, "DD-r²SCAN": 30, "HISS": 32, "r²SCAN": 29}, "Huang_Rhys_factor": {"HSE06": 82.0, "DD-r²SCAN": 88.0, "HISS": 86.0, "r²SCAN": 88.0}}], "electron_capture": {"reaction": "Au_Zr(+1) + e⁻ → Au_Zr(0)", "centre": "attractive", "energy_released_eV": {"HSE06": 3.58, "DD-r²SCAN": 4.19, "HISS": 3.97, "r²SCAN": 3.44}, "barrier_rests_on_an_extended_curve_in": "HSE06, DD-r²SCAN, HISS and r²SCAN", "barrier_on_the_curves_eV": {"HSE06": "0.0 to 0.2, by where the extension begins", "DD-r²SCAN": "0.0 to 0.8, by where the extension begins", "HISS": "0.0 to 0.4, by where the extension begins", "r²SCAN": 0.0}, "Marcus's_barrier_eV": {"HSE06": 0.03, "DD-r²SCAN": 0.08, "HISS": 0.01, "r²SCAN": 0.2}, "emitted_light_eV": {"HSE06": 0.95, "DD-r²SCAN": 1.33, "HISS": 1.08, "r²SCAN": 0.69}, "no_cross_section": "No usable electron–phonon coupling was obtained."}, "hole_capture": {"reaction": "Au_Zr(0) + h⁺ → Au_Zr(+1)", "centre": "neutral", "energy_released_eV": {"HSE06": 1.71, "DD-r²SCAN": 1.82, "HISS": 2.17, "r²SCAN": 0.71}, "barrier_rests_on_an_extended_curve_in": "r²SCAN", "Marcus's_barrier_eV": {"HSE06": 0.14, "DD-r²SCAN": 0.14, "HISS": 0.15, "r²SCAN": 0.24}, "absorbed_light_that_frees_the_carrier_eV": {"HSE06": 4.34, "DD-r²SCAN": 4.68, "HISS": 5.06, "r²SCAN": 3.46}, "no_cross_section": "No usable electron–phonon coupling was obtained."}, "agreement_between_methods": {"the_level_lies": {"in the gap's lower half": "HSE06, DD-r²SCAN, HISS and r²SCAN"}, "the_electron's_capture_is": {"inverted": "HSE06, DD-r²SCAN, HISS and r²SCAN"}, "the_hole's_capture_is": {"not inverted": "HSE06, DD-r²SCAN, HISS and r²SCAN"}, "range_of_λ_among_the_hybrids_as_percent_of_its_mean": 18}, "atoms_in_HSE06": {"orbital_that_takes_the_carrier": "By Löwdin's projections at x = 0.5 and one k-point, which can make like atoms differ, it has 47% on O5 (mostly p) and 37% on O6 (mostly p), and 9% on the half of the atoms that is furthest from the defect.", "bonds_and_near_distances_that_change_most_Å_from_+1_to_0": ["O6–O5 1.443 → 2.373", "Zr2–O5 2.961 → 3.457", "Zr2–O6 2.248 → 2.077", "O6–Zr3 2.230 → 2.077", "O5–Zr1 2.272 → 2.124", "Zr2–O7 2.151 → 2.263"], "columns": "atom | place at x = 0, in Å from the defect's middle | move to x = 1, in Å | moments at x = 0 and 1, in μB | Bader charges likewise", "nearest_atoms": ["Au1 | 0.00 0.00 0.00 | -0.01 0.01 0.02 | 0.00 0.01 | 1.28 1.29", "O1 | -0.83 -1.74 -0.15 | -0.02 0.01 0.06 | 0.00 0.01 | -1.16 -1.16", "O2 | -1.43 0.94 -0.99 | -0.02 0.02 0.06 | 0.00 0.02 | -1.18 -1.17", "O3 | 1.00 1.56 0.72 | 0.00 0.01 0.00 | 0.00 0.00 | -1.23 -1.23", "O4 | 1.38 -1.06 0.99 | 0.00 0.00 0.00 | 0.00 0.00 | -1.21 -1.22", "O5 | -0.33 -0.68 -3.56 | -0.06 0.01 0.64 | 0.00 0.74 | -0.70 -0.84", "Zr1 | -2.22 0.42 -2.93 | 0.01 0.00 0.04 | 0.00 0.01 | 2.74 2.73", "O6 | -0.26 -1.24 -4.88 | 0.19 -0.26 -0.23 | 0.00 0.16 | -0.76 -1.26", "Zr2 | 1.24 0.03 -5.96 | -0.07 -0.08 0.03 | 0.00 0.00 | 2.74 2.73", "Zr3 | -1.84 -2.70 -5.48 | 0.10 0.03 -0.01 | 0.00 0.00 | 2.72 2.73", "O7 | 2.27 1.49 -7.17 | 0.00 0.01 0.00 | 0.00 0.00 | -1.39 -1.39", "O8 | 0.33 -0.86 -7.66 | 0.06 0.10 -0.14 | 0.00 0.01 | -1.35 -1.34"]}, "curves_in_HSE06": {"columns": "x | Q in u½Å | the cell's energy in eV above its own minimum, of Au_Zr(+1) | of Au_Zr(0). Brackets mark a point that the curve leaves out, as one charge's electrons are changing their state there or before it, and a dash one that wasn't obtained.", "points": ["-0.34 | -1.32 | 2.662 | (5.030)", "-0.27 | -1.04 | 1.448 | (3.816)", "-0.19 | -0.74 | 0.632 | (2.998)", "-0.13 | -0.50 | 0.256 | (2.621)", "0.00 | 0.00 | 0.000 | (2.361)", "0.17 | 0.64 | 0.267 | (2.263)", "0.33 | 1.28 | 0.833 | 1.210", "0.50 | 1.93 | 1.459 | 0.555", "0.67 | 2.57 | 1.985 | 0.206", "0.83 | 3.21 | (2.323) | 0.045", "1.00 | 3.85 | (2.505) | 0.000", "1.29 | 4.96 | (2.693) | 0.118", "1.64 | 6.33 | (3.112) | 0.629", "1.94 | 7.48 | – | 1.416", "2.25 | 8.67 | – | 2.616"]}, "host_crystal": {"primitive_cell_Å": ["5.1534 0.0000 -0.0098", "0.0000 5.2249 0.0000", "-0.8617 0.0000 5.2606"], "supercell_matrix": [[-1, -2, -1], [1, -2, 1], [-2, 1, 1]], "nearest_image_Å": 12.5, "means_over_directions_in_r²SCAN": {"optical_permittivity": 4.86, "static_permittivity": 20.1, "mean_longitudinal_optical_phonon_meV": 87}, "masses_of_one_band_and_valley_in_HSE06": {"electron": {"density_of_states": 3.1, "harmonic_mean": 1.4}, "hole": {"density_of_states": 3.3, "harmonic_mean": 2.6}}}, "notes_on_the_results": {"notes_with_values_in_HSE06_unless_they_name_another_method": ["At the other charge's structure Au_Zr(+1) has a lower electronic state than the one whose values are given: by 0.46 eV in r²SCAN (net spin 2 μB).", "Au_Zr(0) is never the lowest charge (a negative U), by at least 0.30 eV: +1 and -1 are equal at 1.41 eV from the valence band's edge.", "In HSE06, DD-r²SCAN, HISS and r²SCAN the carrier changes its orbital on the defect between the minima. The curves keep to one orbital, so barriers beyond that change are less sure.", "In HSE06, DD-r²SCAN, HISS and r²SCAN an atom moves by over 0.6 Å, so one straight vibration describes the change only roughly.", "In r²SCAN the relaxation energy of Au_Zr(+1) is from a calculated point that the curves leave out, where the carrier has partly spread. The extended curve passes above it, at 4.65 eV, since the spreading lowers that point and the extension can overshoot, so the hole's barrier is rough."]}, "run_times": ["HSE06 relaxation and search for lower electronic states in our DFT code, 3 runs (144 atoms): 24 to 30 s each on one H100.", "HSE06 in our DFT code: both charges' relaxations, the points of both curves, and the searches for lower electronic states (144 atoms): 235 s on one H100.", "HSE06 relaxation of the perfect supercell, and band edges in the primitive cell, in our DFT code (144 atoms): 16 s on one H200.", "HSE06 electron–phonon couplings with the band edges in our DFT code (144 atoms): 58 s on one H100.", "DD-r²SCAN in our DFT code: both charges' relaxations, the points of both curves, and the searches for lower electronic states (144 atoms): 298 s on one H100.", "DD-r²SCAN relaxation of the perfect supercell, and band edges in the primitive cell, in our DFT code (144 atoms): 24 s on one H200.", "HISS in our DFT code: both charges' relaxations, the points of both curves, and the searches for lower electronic states (144 atoms): 363 s on one H100.", "HISS relaxation of the perfect supercell, and band edges in the primitive cell, in our DFT code (144 atoms): 33 s on one H200.", "r²SCAN in our DFT code: both charges' relaxations, the points of both curves, and the searches for lower electronic states (144 atoms): 927 s on 32 vCPUs (AMD EPYC 9755).", "r²SCAN relaxation of the perfect supercell, and band edges in the primitive cell, in our DFT code (144 atoms): 12 s on 32 vCPUs (AMD EPYC)."]}